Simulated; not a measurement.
{"formula": "BaZnCl4", "space_group": "Pbcn", "property": "refractive index and optical absorption", "method": {"name": "r²SCAN+rVV10 by independent particles, moved to HSE06's gap, without excitons, local fields, phonons or spin–orbit coupling", "program": "dft", "known_error": "In our tests on 54 crystals with direct gaps over 1.2 eV, it missed the refractive index measured below the gap by 3% on average, while Abbe numbers were about a quarter too high, and absorption near the edge was often only half the measured."}, "notes": ["The onsets rest on HSE06's gap, which is too narrow in such halides, and leave out excitons, which lower a real edge and so take back part of that error. In our tests on five, that gap lay from 1.5 eV under the measured edge of absorption to 0.3 above it.", "The remaining notes are on the crystal's structure and ground state.", "The gap of a halide in r²SCAN+rVV10 is typically 25 to 35% too narrow, by our tests."], "values": {"refractive_index_at_long_wavelengths": 1.73, "electronic_permittivity": 2.99, "refractive_index_at_589_nm": 1.75, "refractive_index_at_589_nm_by_polarisation": {"along a": 1.75, "along b": 1.76, "along c": 1.75}, "birefringence_at_long_wavelengths": 0.01, "birefringence_at_589_nm": 0.01, "abbe_number": 45, "onset_of_direct_absorption_at_1_per_μm_eV": 6.31, "onset_above_band_gap_eV": 0.06, "onset_of_direct_absorption_at_10_per_μm_eV": 6.79, "direct_absorption_at_589_nm_per_μm": 0, "efficiency_of_an_ideal_solar_cell_0.5_μm_thick_by_direct_absorption_percent": 0.0}, "structure": {"cell": {"a": 6.487, "b": 15.28, "c": 6.755}, "sites": [["Ba", "4c", 0, 0.1291, 0.25], ["Zn", "4c", 0, 0.3897, 0.25], ["Cl", "8d", 0.1425, 0.299, 0.0189], ["Cl", "8d", 0.2458, 0.037, 0.9071]], "relaxed_in": "r²SCAN+rVV10", "starting_structure": "a measured one from the Crystallography Open Database"}, "ground_state": {"method": "r²SCAN+rVV10", "program": "dft", "energy_above_hull_meV_per_atom": 0, "magnetic_order": "none"}, "notes_on_the_results": {"notes": ["Every transition is moved up by 0.88 eV, which makes the least direct gap 6.25 eV, as in HSE06. That is also its band gap.", "The transition across r²SCAN+rVV10's least direct gap, at Γ, is allowed: its Kane energy 2|p|²/m is 2.13 eV, as a mean over polarisations (6.4 along a, 0.00 along b and 0.00 along c). Another strong transition lies only 0.08 eV higher, and isn't counted.", "Some polarisation reaches 1 per μm at 6.26 eV, and at 6.48 eV all of them do, a spread of 0.22 eV. By axis, it is first reached at 6.26 eV along a, 6.48 eV along b and 6.34 eV along c.", "Up to 13 eV, the mean ε₂, smoothed, has a peak of 4.9 at 8.9 eV."]}, "run_times": {"this_property": ["HSE06 single point with band energies (24 atoms, 8 k-points, bands at 4 k-points): 26 s on 16 vCPUs (AMD EPYC).", "r²SCAN+rVV10 single point with independent-particle optics, 2 runs (24 atoms, 24 k-points): 87 s (1 k-point for the optics, 86 empty bands) and 26 min (139 empty bands) on 4 vCPUs (AMD EPYC).", "Together these used 2.0 vCPU-hours."]}}